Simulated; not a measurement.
{"formula": "MgHfZnSn", "space_group": "Pmmm", "property": "Mössbauer parameters", "of": {"nucleus": "119Sn"}, "method": {"name": "r²SCAN", "program": "dft", "known_error": "In our tests its isomer shifts missed 27 measured ones by 0.12 mm/s on average, and its splittings were typically a quarter off, and too large for tin(II)."}, "notes": ["The parameters are for atoms at rest. Velocities are for the γ ray of 23.87 keV. The splitting has the sign of eQVzz, for the excited level's tabulated quadrupole moment Q of −132 mb (Stone, IAEA, INDC(NDS)-0833, 2021).", "The isomer shift is against CaSnO₃ or SnO₂, from the density at the nucleus by a straight line that is fitted to the measured shifts of 27 sites. How well it ranks similar crystals hasn't been tested.", "Spin–orbit coupling is left out, which can move the gradients at and beside Hf and Sn. In our tests it moved some heavy elements' by next to nothing, and Bi's in Bi₂Se₃ by over half."], "values": {"sites": {"Sn": {"isomer_shift_mm_per_s": 1.73, "quadrupole_splitting_mm_per_s": -1.48, "Vzz_1e21_V_per_m2": 17.2, "asymmetry": 0.49, "Vzz_axis": "along c"}}}, "structure": {"cell": {"a": 4.153, "b": 4.274, "c": 4.33}, "sites": [["Mg", "1a", 0, 0, 0], ["Hf", "1g", 0, 0.5, 0.5], ["Zn", "1f", 0.5, 0.5, 0], ["Sn", "1d", 0.5, 0, 0.5]], "relaxed_in": "r²SCAN", "starting_structure": "a calculated one from the Alexandria database"}, "ground_state": {"method": "r²SCAN", "program": "dft", "energy_above_hull_meV_per_atom": 113, "magnetic_order": "none"}, "notes_on_the_results": {"notes": ["By Löwdin's projections, Sn's valence shell holds 1.47 s and 3.54 p electrons, of which the p orbital along the axis of Vzz holds 1.14 electrons, and the two across it 1.20 each on average. These counts move charge from anions to cations, so they compare only between sites with like neighbours, and to about 0.03 electron. In our tests an imbalance of under 0.2 electron followed the gradient poorly. In a few test crystals an s electron was worth about +3.6 mm/s of shift, and a p electron −0.4."]}, "run_times": {"this_property": ["r²SCAN single point with electric field gradients, 2 runs (4 atoms): 13 s (5,096 k-points) and 31 s (12,996 k-points) on 16 vCPUs (AMD EPYC).", "r²SCAN single point (4 atoms, 2,662 k-points): 37 s on 4 vCPUs (Intel Xeon).", "Together these used 14 vCPU-minutes."]}}